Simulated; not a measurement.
{"material": "amorphous Sb₃₆Ge₂₄Te₂₆S₁₄", "family": "infrared chalcogenide glasses", "design": {"base": "Sb", "second": "Te", "second_percent": 26, "third": "S", "third_percent": 14, "fourth": "Ge", "fourth_percent": 24}, "nominal_atomic_percent": {"Ge": 24.0, "S": 14.0, "Sb": 36.0, "Te": 26.0}, "method": "A learned potential (a NEP) cooled 6 melts of about 100 atoms (starting temperature 1200 K) at 0.7 K/ps, under 0.3 GPa, and another, PET-MAD, annealed them. r²SCAN+rVV10 then relaxed each glass's atoms and volume at 0 K. The melts were cooled under a load, which was chosen to bring six trial glasses near their measured densities. So fast a quench leaves more disorder than a real glass has, and the composition may really crystallise or unmix. The cells were relaxed in r²SCAN+rVV10 at one k-point, without spin, first by VASP and then more tightly by our DFT code, which moved a cell's atoms by up to 0.35 Å. The density, the neighbours, the spectrum and HSE06's levels are our DFT code's, of the cells as it left them. The moduli, the formation energy and any dielectric constant are VASP's, of the cells as VASP had left them. A cell counts as relaxed if no force is over 0.15 eV/Å. A learned potential proposes how the ions follow a strain or a field, and directions in which it slides are pinned. That can leave one cell's modulus a fifth too high. The moduli are Voigt's averages, an upper bound. Neighbours are counted within 0.4 Å of the sum of their covalent radii but not across four-membered rings, and their means are over the atoms. The mean bond length averages each kind of bond's median. The formation energy is from the elements' crystals and molecules, whose runs had their own cutoff and k-meshes, with no correction. The electrons' responses are plain r²SCAN's. The spectrum is our DFT code's, of independent electrons on a 2×2×2 mesh, with the empty bands raised by HSE06's shift. Tauc's line is fitted where α is 100,000 to 400,000 per cm. The index is at 1550 nm, from that spectrum alone. The index leaves out the defects' absorption, below the Tauc gap or under 0.25 eV in r²SCAN. A nearly gapless cell's index can be a fifth from the others'. The gap between a cell's HSE06 levels is left out where its gap at Γ in r²SCAN+rVV10 is under 0.25 eV, as such a cell may have a lower state with spin. In plain r²SCAN the mean gap of the cells whose HSE06 gaps are given is 0.58 eV at Γ, but 0.34 eV on the spectrum's mesh, so a gap at Γ can overstate a cell's band gap.", "check_against_measurements": {"summary": "Against measurements on chalcogenide films and glasses, this method's mean error, and its root-mean-square error in a change, were: density 3% low and 4% (32 cases, and 1 with no value); Young's modulus 14% low and 20% (32 cases); index 7% high and 11% (18 cases); dielectric constant κ 4% high and 24% (8 cases, and 2 with no value); Tauc gap 22% low and 29% (27 cases). Over amorphous materials of all sorts, they were 1% high and 2% for 50 bond lengths, and 1% high and 13% for 53 coordination numbers. Between like materials the Tauc gap did no better than predicting no change. There were too few cases to judge dielectric constant κ. No formation energy or thermal conductivity was compared. The check didn't have our DFT code's relaxation, spectra and levels, so the errors with those are untested.", "properties": {"density": {"bar": "met", "least_change_taken_as_resolved": "10%"}, "Young's modulus": {"bar": "missed, with an error in a change of 20%, against a bar of 13% and 44% for predicting no change", "least_change_taken_as_resolved": "22%"}, "refractive index": {"bar": "missed, with an error in a change of 11%, against a bar of 3.5% and 22% for predicting no change", "least_change_taken_as_resolved": "13%"}, "mean bond length": {"bar": "missed, with an error in a change of 2.7% among films, against a bar of 2% and 22% for predicting no change", "least_change_taken_as_resolved": "4%"}, "mean coordination number": {"bar": "missed, with an error in a change of 13% (15% among films), against a bar of 10% and 69% for predicting no change", "least_change_taken_as_resolved": "17%"}}, "failed": {"Tauc gap, between like materials": "an error in a change of 29%, against a bar of 9% and 24% for predicting no change"}}, "density_g_per_cm3": {"mean": 5.417, "standard_error": 0.029, "cells": 6}, "youngs_modulus_gpa": null, "refractive_index": {"mean": 4.818, "standard_error": 0.136, "cells": 6}, "tauc_gap_ev": {"mean": 0.536, "standard_error": 0.07, "cells": 6}, "mean_coordination": {"mean": 2.903, "standard_error": 0.025, "cells": 6}, "mean_bond_length_angstrom": {"mean": 2.686, "standard_error": 0.004, "cells": 6}, "formation_energy_ev_per_atom": {"mean": 0.01, "standard_error": 0.002, "cells": 6}, "reuss_lower_bound_on_youngs_modulus_gpa": null, "neighbours": {"Ge": {"Ge": {"number": 0.75, "median_distance_angstrom": 2.493}, "S": {"number": 0.854, "median_distance_angstrom": 2.291}, "Sb": {"number": 1.062, "median_distance_angstrom": 2.698}, "Te": {"number": 1.028, "median_distance_angstrom": 2.691}}, "S": {"Ge": {"number": 1.464, "median_distance_angstrom": 2.291}, "Sb": {"number": 0.679, "median_distance_angstrom": 2.496}}, "Sb": {"Ge": {"number": 0.708, "median_distance_angstrom": 2.698}, "S": {"number": 0.264, "median_distance_angstrom": 2.496}, "Sb": {"number": 1.222, "median_distance_angstrom": 2.907}, "Te": {"number": 0.944, "median_distance_angstrom": 2.871}}, "Te": {"Ge": {"number": 0.949, "median_distance_angstrom": 2.691}, "Sb": {"number": 1.308, "median_distance_angstrom": 2.871}}}, "spectrum": {"note": "Near and below the gap it includes the defect states that so fast a quench leaves. There one cell's transition can dominate, and so coarse a mesh can exaggerate it. Points that those lowest transitions dominate are left out.", "photon_energy_ev": [1.0, 1.5, 2.0, 2.5, 3.0, 3.5], "epsilon_2": [8.34, 13.742, 17.282, 18.316, 18.088, 16.096]}, "each_cells_hse06_gap_between_levels_at_gamma_ev": [0.944, 0.93, null, 0.476, 0.705, 0.909], "hse06_shift_of_the_spectrum_ev": 0.25, "each_cells_refractive_index": [4.58, 4.431, 4.779, 5.464, 4.947, 4.789], "notes_on_the_results": {"why_null": "Values of youngs_modulus_gpa and reuss_lower_bound_on_youngs_modulus_gpa that aren't known to be sound are left out.", "remarks": ["Cell 1 gave no response to a field. As VASP had left it, its electrons didn't converge along every axis, and its response is left out.", "Cell 2 gave no response to a field. As VASP had left it, its electrons didn't converge along every axis, and its response is left out.", "Cell 3 gave no response to a field. As VASP had left it, its gap in r²SCAN is under 0.25 eV, which is too narrow for a finite field.", "Cell 4 gave no response to a field. As VASP had left it, its Born charges missed their sum rule by over 0.1 e an atom, as a stalled run's can, and it is left out.", "HSE06's highest filled and lowest empty levels at Γ may be a defect's.", "HSE06's shift is how much further apart it puts the six levels on each side of the gap, on average, than r²SCAN does.", "Tauc's line is fitted to the cells' mean r²SCAN spectrum of independent electrons, raised by HSE06's shift, where α is 100,000 to 400,000 cm⁻¹.", "The cells that have a spectrum have a mean density of 5.417 g/cm³.", "These cells' mean spectrum absorbs at the index's wavelength (α is about 50,000 cm⁻¹), so that figure is the real part."]}, "run_times": ["melt and quench on a learned NEP in LAMMPS, and an anneal on PET-MAD-S 1.6, 6 runs (100 atoms): 1,140 to 1,250 s each on 4 vCPUs (AMD EPYC).", "r²SCAN+rVV10 relaxation in our DFT code, 6 runs (100 atoms): 100 to 135 s each on 8 vCPUs (AMD EPYC).", "r²SCAN optical spectrum and HSE06 levels in our DFT code, 6 runs (100 atoms): 89 to 188 s each on 16 vCPUs (AMD EPYC, Intel Xeon)."]}